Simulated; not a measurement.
{"formula": "Cs2UI4F2", "space_group": "C2/m", "property": "refractive index and optical absorption", "method": {"name": "r²SCAN+U by independent particles, moved to HSE06's gap, without excitons, local fields, phonons or spin–orbit coupling", "program": "dft", "known_error": "We have no test on magnets, and in our tests on 54 other crystals with direct gaps over 1.2 eV, it missed the refractive index measured below the gap by 3% on average."}, "notes": ["In a magnet one shift for all transitions is crude, and those within an ion's own shell, which colour many such crystals, are missing. With uranium, spin–orbit coupling could lower the edge by anything from almost nothing to about 1.2 eV, and no value from this spectrum is corrected for that. If p, d or f levels of uranium and I form a band edge, spin–orbit coupling mixes them, which can brighten a weak or forbidden transition, though not one that parity forbids, and can shrink the spread between polarisations. r²SCAN+U misplaces the f levels of uranium, so the transitions from or to them are unreliable.", "Spin–orbit coupling, which is left out, splits a partly filled f shell, and may change the gap and this spectrum markedly.", "The onsets share the error of HSE06's gap. We have no test on such magnets, and in our tests on four magnetic dioxides of actinides HSE06 missed the measured gap by 0.3 eV on average.", "Coordinates of k are in the reciprocal axes of the conventional cell.", "The remaining notes are on the crystal's structure and ground state.", "The ground state's moments on uranium are the spins alone, without the orbital moments that spin–orbit coupling brings. The real moments on uranium, and their order, may be quite different, or they may vanish.", "In our tests on UO₂, CeO₂ and CeF₃, the gap in r²SCAN+U was about 1 to 3 eV too narrow (against the measured gaps in Chen and Kaltsoyannis, J. Phys. Chem. C 126, 11426, 2022; Lukens et al., Chemical Science, 2023; and Itoh et al., Journal of Luminescence, 2009).", "With spin–orbit coupling a gap in r²SCAN+U is usually too narrow, so it needn't be nearer the real one than the gap without.", "r²SCAN+U can choose the wrong magnetic order, or give one to a crystal that really has none."], "caution": "Some of these results are doubtful; see the notes after them.", "structure": {"cell": {"a": 13.379, "b": 8.81, "c": 6.575, "beta": 93.72}, "sites": [["Cs", "4i", 0.349, 0, 0.7214], ["U", "2a", 0, 0, 0], ["I", "8j", 0.1102, 0.2531, 0.7731], ["F", "4i", 0.1164, 0, 0.2168]], "relaxed_in": "r²SCAN+U (U = 1 eV on uranium)", "starting_structure": "a calculated one from the Alexandria database"}, "values": {"refractive_index_at_long_wavelengths": 1.74, "electronic_permittivity": 3.04, "refractive_index_at_589_nm": 1.78, "refractive_index_at_589_nm_by_polarisation": {"at 45° from c": 1.69, "at 41° from a": 1.82, "along b": 1.83}, "birefringence_at_long_wavelengths": 0.117, "birefringence_at_589_nm": 0.137, "abbe_number": 28, "onset_of_direct_absorption_at_1_per_μm_eV": 4.53, "onset_above_band_gap_eV": 1.15, "onset_of_direct_absorption_at_10_per_μm_eV": 4.72, "direct_absorption_at_589_nm_per_μm": 0, "efficiency_of_an_ideal_solar_cell_0.5_μm_thick_by_direct_absorption_percent": 0.1}, "ground_state": {"method": "r²SCAN+U", "program": "dft", "energy_above_hull_meV_per_atom": 46, "magnetic_order": "ferromagnetic", "kind_of_order_is_decided_in_this_method": false}, "notes_on_the_results": {"notes": ["Every transition is moved up by 1.30 eV, which makes the least direct gap 3.40 eV, as in HSE06. The band gap in HSE06 is 3.38 eV, and without phonons nothing is absorbed between the two.", "The transition across r²SCAN+U's least direct gap, at the zone-boundary point k = (0, 0, 0.5), is forbidden or nearly so: its Kane energy 2|p|²/m is under 0.01 eV. The first transition at that point whose mean Kane energy is 1 eV or more lies 2.12 eV higher.", "Direct absorption that is under 1 per μm, but can still matter in a thick piece, begins at the least direct gap of 3.40 eV.", "Some polarisation reaches 1 per μm at 3.99 eV, but from 4.18 to 4.51 eV none does, and only at 4.69 eV do they all. The first polarisation lies along b and the last at 45° from c, 90° apart. In between, the strongest absorption falls back to 0.37 per μm, at 4.47 eV.", "Up to 10 eV, the mean ε₂, smoothed by 0.1 eV, has peaks of 0.86 at 4.9 eV, 2.1 at 6.2 eV and 5.9 at 8.4 eV.", "A weaker band lies below the main absorption, and the onset at 1 per μm may be either's.", "The remaining notes are on the crystal's structure and ground state.", "The magnetic order is undecided, since the lowest states are too close to rank with confidence.", "The gap depends on the order: in r²SCAN+U and on the same k-points, another state, with opposed spins and no net moment, has a gap that is 0.08 eV wider."]}, "run_times": {"this_property": ["HSE06 single point with band energies, 2 runs (9 atoms, 30 k-points, bands at 4 k-points, spin-polarised): 9.2 to 13 min each on 16 vCPUs (Intel Xeon).", "PBEsol+U single point, 2 runs (9 atoms, 9 k-points, spin-polarised): 20 to 46 s each on 4 vCPUs (Intel Xeon).", "PBEsol+U search for the lowest filling of the orbitals (9 atoms, 9 k-points, spin-polarised, light settings): 91 s on 4 vCPUs (Intel Xeon).", "r²SCAN+U single point with independent-particle optics, 2 runs (9 atoms, 144 k-points, spin-polarised): 90 s (1 k-point for the optics, 33 empty bands) and 14 min (76 empty bands, k·p interpolation between the k-points) on 16 vCPUs (Intel Xeon).", "Together these used 10 vCPU-hours."]}}